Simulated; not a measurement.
{"formula": "V2IBr5", "space_group": "P1", "property": "orbital make-up of the electronic states", "method": {"name": "r²SCAN+U+rVV10 (U = 1 eV on V), with Löwdin's projections of the states", "program": "our DFT code", "known_error": "In our tests on eleven compounds of Cr to Ni, VASP's U, which acts on other orbitals than our DFT code's, gave the d states 1 to 9 points more of the valence edge, in one made the lowest empty state another band's, and moved the d states' centre up by up to 0.4 eV and the anion's p down by up to 0.6 in the five where those were compared, while another choice of orbitals often changes a share by 10 to 60% of itself."}, "notes": ["Our DFT code projects the states on free atoms' orbitals, made orthogonal by Löwdin's method, and our own script averages over energy, so counts and shares are approximate.", "A shell's centre is the mean energy of the middle 80% of its filled states, over all its element's atoms, and its marks are the means around their 10% and 90% points. Its count includes its share of the bonds, so a formally empty shell has one too.", "Energies are from the valence-band top, and states are counted down to −17 eV. A shell may have gaps between its marks, so its centre is a mean and needn't be a level. Weight in a distant band can pull a mark far out, and the centre too.", "The U lowers the filled states of the shell that it acts on and raises the empty ones, so these figures depend on its size.", "The shares of the highest filled and the lowest empty state are means over any states that are degenerate with them. Those within 0.3 eV can differ, since a flatter band nearby can outweigh that state.", "The rest of the states lies in shells that aren't named, such as most elements' outer s, or in no orbital, as between the atoms. Most metals' empty p shells aren't projected on, so their neighbours' counts and shares take in part of that weight.", "These states are calculated without spin–orbit coupling, which would split Br 4p and I 5p.", "The remaining notes are on the crystal's structure and ground state.", "In our tests on five chlorides and bromides, the gap in r²SCAN with a U was up to 1.5 eV too narrow.", "r²SCAN+U+rVV10 can choose the wrong magnetic order, or give one to a crystal that really has none.", "With a U, an order of the d orbitals can distort a crystal far more than it really does."], "caution": "The crystal's structure or ground state is in some doubt; see the notes after the results.", "structure": {"cell": {"a": 6.264, "b": 6.576, "c": 6.584, "alpha": 118.43, "beta": 90.86, "gamma": 90.09}, "sites": [["V", "1a", 0, 0, 0], ["V", "1a", 0.4955, 0.9993, 0.0002], ["I", "1a", 0.7441, 0.3336, 0.333], ["Br", "1a", 0.243, 0.9877, 0.3003], ["Br", "1a", 0.2477, 0.2998, 0.9892], ["Br", "1a", 0.2516, 0.6976, 0.698], ["Br", "1a", 0.747, 0.7007, 0.0082], ["Br", "1a", 0.7521, 0.0084, 0.701]], "relaxed_in": "r²SCAN+U+rVV10 (U = 1 eV on V)", "starting_structure": "a calculated one from the Open Quantum Materials Database"}, "values": {"filled_shells": {"V 3d": {"electrons_per_atom": 3.5, "centre_eV": -1.79, "lower_mark_eV": -4.0, "upper_mark_eV": -0.2}, "I 5p": {"electrons_per_atom": 5.2, "centre_eV": -1.4, "lower_mark_eV": -3.4, "upper_mark_eV": -0.1}, "Br 4p": {"electrons_per_atom": 5.4, "centre_eV": -2.27, "lower_mark_eV": -3.8, "upper_mark_eV": -0.6}}, "shares_within_0.3_eV_of_the_valence_band_top_percent": {"I 5p": 34, "Br 4p": 33, "V 3d": 32, "the rest": 1}, "shares_within_0.3_eV_of_the_conduction_band_bottom_percent": {"V 3d": 85, "Br 4p": 11, "I 5p": 3, "the rest": 1}, "shares_of_the_highest_filled_state_percent": {"I 5p": 47, "Br 4p": 32, "V 3d": 20, "the rest": 1}, "shares_of_the_lowest_empty_state_percent": {"V 3d": 85, "Br 4p": 9, "I 5p": 5, "the rest": 1}}, "ground_state": {"method": "r²SCAN+U+rVV10", "program": "our DFT code", "energy_above_hull_meV_per_atom": 41, "magnetic_order": "antiferromagnetic"}, "notes_on_the_results": {"notes": ["The remaining notes are on the crystal's structure and ground state.", "The crystal's structure is within 0.1 Å of space group Cm.", "The crystal's relaxation began in space group Amm2 with 8 atoms in the primitive cell, and didn't keep that symmetry.", "The electrons with a U may settle in several states, and this is the lowest that a search found in this cell."]}, "run_times": {"this_property": ["Our DFT code, r²SCAN+U+rVV10 single point with density of states (16 atoms, 48 k-points, 405-point k-mesh for the density of states, spin-polarised): 5.4 min on 16 vCPUs (Intel Xeon)."]}}